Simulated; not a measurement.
{"formula": "Lu2CuO4", "space_group": "I4/mmm", "property": "band gap and magnetic moments under pressure", "method": {"name": "r²SCAN, from cells of slightly less and more volume with the shape and atoms relaxed, at 0 K", "program": "dft", "known_error": "In our tests of r²SCAN on nine mostly stiff crystals without moments, the gap's dE/d ln V was on average 1.0 eV from the measured one and its dE/dP 7 meV per GPa, though a soft crystal's error per GPa can be many times that, and those tests say nothing of a magnet's slopes."}, "notes": ["The remaining notes are on the crystal's structure and ground state.", "r²SCAN can choose the wrong magnetic order, or give one to a crystal that really has none."], "caution": "Some of these results are doubtful; see the notes after them.", "values": {"gap_slope_with_pressure_meV_per_GPa": 0.9, "gap_slope_with_log_volume_eV": -0.15, "least_direct_gap_slope_with_log_volume_eV": -0.01, "log_moment_slope_with_log_volume": 0.21, "hydrostatic_bulk_modulus_GPa": 167}, "structure": {"cell": {"a": 3.799, "c": 11.359}, "sites": [["Lu", "4e", 0, 0, 0.3481], ["Cu", "2a", 0, 0, 0], ["O", "4c", 0, 0.5, 0], ["O", "4d", 0, 0.5, 0.25]], "relaxed_in": "r²SCAN", "starting_structure": "a calculated one from the Alexandria database"}, "ground_state": {"method": "r²SCAN", "program": "dft", "energy_above_hull_meV_per_atom": 78, "band_gap_eV": 0.37, "magnetic_order": "antiferromagnetic"}, "notes_on_the_results": {"notes": ["With 1% less and more volume (steps of 0.01 in ln V), and the shape and atoms relaxed, in the same magnetic order, the pressure changes by +1.71 and −1.64 GPa, which is a bulk modulus of 167 GPa. Each 1% of volume changes a by 0.26% and c by 0.48%.", "The r²SCAN gap changes by +1 meV when squeezed and by −2 meV when stretched, so dE/d ln V is −0.15 eV and dE/dP is 0.9 meV per GPa.", "The least direct gap changes by 0 meV when squeezed and by 0 meV when stretched, so its dE/d ln V is −0.01 eV and its dE/dP is 0.1 meV per GPa.", "The integral of the spin density's size, which is 0.10 μB per atom, changes by −0.22% when squeezed and by +0.21% when stretched, so d ln m/d ln V is 0.21.", "A slope of under 1 eV in the volume is within the method's error, so even its sign is unsure.", "The remaining notes are on the crystal's structure and ground state.", "Without a U, the gap in r²SCAN of a compound with moments on an open d shell can be several times too narrow."]}, "run_times": {"this_property": ["r²SCAN relaxation in a fixed cell, 6 runs (14 atoms, 256 k-points, spin-polarised): from 14 s (1 step) to 90 s (3 steps) on 16 vCPUs (AMD EPYC), summing to 3.9 min.", "r²SCAN single point with band energies, 3 runs (14 atoms, 256 k-points, spin-polarised): from 14 s (bands at 34 k-points) to 50 s (bands at 53 k-points) on 16 vCPUs (AMD EPYC), summing to 78 s.", "Together these used 83 vCPU-minutes."]}}